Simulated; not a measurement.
{"formula": "LiPuBr5", "space_group": "C2/c", "property": "magnetic ground state among collinear orders", "method": {"name": "r²SCAN+rVV10", "program": "dft", "known_error": "On compounds of Ce, Yb and the actinides in our tests, it told rightly whether a magnet has a net moment or is an antiferromagnet in 29 of 41, and gave moments to 30 of 43 that have no magnetic order."}, "notes": ["The moments are spins alone, and a site's is that within a sphere whose radius is about 0.4 of its atom's shortest bond.", "A label such as Br1 counts that element's sites, in the structure's order.", "The values with spin–orbit coupling rest on a further run, with no atom moved and the spins started along c. All the others leave it out. A small change in an actinide's spin doesn't show that the coupling matters little.", "A partly filled 5f shell has several states in r²SCAN, and a calculation can end in one that is up to 0.1 eV per atom above the lowest, with another gap and another ranking of the magnetic orders.", "The moments on plutonium are the spins alone, without the orbital moment, which opposes the spin and is usually as large or larger. The real moments on plutonium, and their order, may be quite different, or they may vanish.", "r²SCAN puts the filled 5f levels of plutonium too high and the empty ones too low, so the real gap may be much wider than r²SCAN's, as it was by 1.5 to 2 eV in our tests of three dioxides.", "With spin–orbit coupling a gap in r²SCAN+rVV10 is usually too narrow, so it needn't be nearer the real one than the gap without."], "caution": "Some of these results are doubtful; see the notes after them.", "values": {"magnetic_order": "ferromagnetic", "kind_of_order_is_decided_in_this_method": false, "net_moment_μB_per_formula_unit": 4.0, "magnetisation_T": 0.2, "site_moments_μB": {"Pu": 4.04, "Br1": -0.04, "Br2": -0.06, "Br3": -0.05}, "with_spin_orbit": {"sizes_of_spin_moments_μB": {"Pu": 3.84}, "net_spin_moment_μB_per_formula_unit": 3.87}, "without_it_on_the_same_k_points": {"sizes_of_spin_moments_μB": {"Pu": 4.04}, "net_spin_moment_μB_per_formula_unit": 4.0}, "list_of_orders": [{"order": "spins opposed in none of the Pu–Pu pairs at 5.56 Å, all at 7.03 Å and all at 7.08 Å", "energy_meV_per_magnetic_atom": 0.0}, {"order": "parallel spins", "energy_meV_per_magnetic_atom": 0}, {"order": "spins opposed in half of the Pu–Pu pairs at 5.56 Å, half at 7.03 Å and none at 7.08 Å", "energy_meV_per_magnetic_atom": 3.6}, {"order": "spins opposed in half of the Pu–Pu pairs at 5.56 Å, half at 7.03 Å and half at 7.08 Å", "energy_meV_per_magnetic_atom": 3.8}, {"order": "spins opposed in all of the Pu–Pu pairs at 5.56 Å, all at 7.03 Å and none at 7.08 Å", "energy_meV_per_magnetic_atom": 6.9}]}, "structure": {"cell": {"a": 10.691, "b": 9.275, "c": 10.554, "beta": 116.93}, "sites": [["Li", "4e", 0, 0.1332, 0.25], ["Pu", "4c", 0.25, 0.25, 0], ["Br", "4e", 0, 0.69, 0.25], ["Br", "8f", 0.1077, 0.319, 0.1495], ["Br", "8f", 0.1742, 0.0326, 0.4859]], "relaxed_in": "r²SCAN+rVV10", "starting_structure": "a calculated one from the Alexandria database"}, "ground_state": {"method": "r²SCAN+rVV10", "program": "dft", "energy_above_hull_meV_per_atom": 71}, "notes_on_the_results": {"notes": ["By their coarse meshes of k-points, the list's energies can be several meV off.", "The magnetic order is undecided, since the lowest states are too close to rank with confidence. One of them has opposed spins and no net moment, and the values are for another. The pairs that Br bridges at over 140° are Pu–Br–Pu at 5.56 Å (157°).", "This is the lowest state found from 12 collinear starts. The list's distances and energies, per Pu, are from rougher runs with fewer k-points, on the structure relaxed from parallel spins. With the full k-points, and relaxed only where that promised a gain, the best other state lies within 0.1 meV per Pu of it. The gap depends on the order: in r²SCAN+rVV10 and on the same k-points, another state, with opposed spins and no net moment, has a gap that is 0.13 eV wider. The list leaves out further states, from +4.1 up."]}}